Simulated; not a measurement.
{"material": "amorphous Zn₅₆Hf₂₄Zr₁₁In₉ oxide", "nominal_atomic_percent": {"Hf": 10.02, "In": 3.76, "O": 58.25, "Zn": 23.38, "Zr": 4.59}, "how_its_cells_were_made": "The learned potential PET-MAD-S 1.6 cooled 6 melts of about 101 atoms (starting temperature 3900 to 4500 K) at 86 to 98 K/ps, with its pressure corrected to DFT's, to 45% of their starting temperature, and then to 300 K in a few ps. VASP, in r²SCAN+rVV10 without spin, then relaxed each glass's atoms and volume at 0 K. Springs kept the hot anions from pairing. So fast a quench leaves more disorder than a real glass has, and the composition may really crystallise or unmix.", "cells": 6, "density": {"method": "The volume that VASP's r²SCAN+rVV10 gave after the learned potential's quench.", "known_error": "It was 4% from the measured density (root mean square) in 45 oxide glasses and dense films.", "g_per_cm3": 6.72}, "thermal_conductivity": {"method": "Calculated by the harmonic theory of Allen and Feldman, in r²SCAN+rVV10 without spin, by our plane-wave PAW DFT code. That relaxed each cell's atoms again at its volume, to 0.003 eV/Å, and found its force constants by perturbation theory, at 500 eV and Γ. They were interpolated to 4×4×4 wavevectors, with the long-ranged forces of the Born charges. A mode's diffusivity sums its couplings to the others by the heat flux, and we gave that sum's delta function a Gaussian's standard deviation of 0.93 to 1 meV, which is four spacings of the lower half of the modes. The modes have Bose–Einstein statistics, and the structure is frozen at every temperature. Anharmonicity, the long free paths of sound waves, any electrons' heat and a film's interfaces are left out.", "known_error": "It usually reads low, and it failed its check on films. For about 55 bulk oxide glasses at room temperature, it gave a median 0.8 of the measured value, and 0.65 to 1.1 for eight in ten. About a quarter of those were measured as diffusivities, which we multiplied by our own heat capacities. For 19 oxide and nitride films the median was 0.8 too, but that range was 0.5 to 1.6, and it predicted the changes between one laboratory's films no better than assuming none. In–Zn and In–Ga–Zn oxides read 0.45 to 0.75, and no oxide of Hf or Zr could be checked. Other temperatures are nearly unchecked, and the cold values can be much lower still, as Si₃N₄'s was at 100 K.", "numerical_tests": "In tests on three to fourteen oxide cells each, other k-points, a higher cutoff or HSE06 moved the value at 300 K by under 2%. Twice the atoms moved Al₂O₃'s by 2%, and SiO₂'s by −1 ± 8%. VASP's force constants, with our own sum, agreed within 3% in two cells.", "cautions": ["Some of these results are doubtful; see the notes after them."], "at_300_k_w_per_m_k": 0.785, "its_standard_error_over_the_cells": 0.009, "by_cell_at_300_k_w_per_m_k": {"1": 0.792, "2": 0.801, "3": 0.801, "4": 0.787, "5": 0.742, "6": 0.784}, "thermal_diffusivity_at_300_k_mm2_per_s": 0.302, "by_temperature_w_per_m_k": {"100 K": 0.429, "150 K": 0.569, "200 K": 0.668, "250 K": 0.737, "300 K": 0.785, "400 K": 0.843, "500 K": 0.875, "600 K": 0.893}, "notes_on_the_results": {"cautions": ["In cell 5, the Bragg reflections are near or over our limit for a glass, so there may be some crystalline order."]}}, "minimum_thermal_conductivity": {"method": "Cahill and Pohl's formula, for comparison, with the speeds of sound from Voigt's averages of VASP's r²SCAN+rVV10 elastic constants. For those a learned potential proposed how the ions follow a strain.", "known_error": "For about 75 oxides and nitrides, the value at 300 K was a median 1.0 times the measured one, and 0.7 to 1.6 for eight in ten. Such cells' Young's moduli average about a fifth under the measured ones, so the speeds are probably a tenth low.", "longitudinal_and_transverse_speeds_km_per_s": [4.83, 2.41], "at_300_k_w_per_m_k": 0.89, "at_high_temperature_w_per_m_k": 0.99}, "thermodynamics": {"method": "Our harmonic sums over the same r²SCAN+rVV10 modes of our DFT code, at constant volume.", "known_error": "They weren't checked against measurements. They leave out anharmonicity, expansion, the glass transition and the configurational entropy.", "heat_capacity_j_per_g_k": {"100 K": 0.178, "150 K": 0.255, "200 K": 0.314, "250 K": 0.356, "300 K": 0.386, "400 K": 0.424, "500 K": 0.445, "600 K": 0.457}, "vibrational_entropy_at_300_k_j_per_k_and_mole_of_atoms": 22.5, "zero_point_energy_mev_per_atom": 61.2}, "vibrations": {"method": "Our sums over the same harmonic r²SCAN+rVV10 modes and Allen–Feldman diffusivities of our DFT code, with the cells pooled. A participation ratio is 1 where all atoms share a mode's energy equally.", "known_error": "They weren't checked against measurements. In four cells of various glasses, VASP's wavenumbers agreed within about 5 cm⁻¹ (root mean square). So small a cell describes the lowest band poorly, and overstates a localised mode's participation ratio.", "columns": ["per cent of the modes", "their mean diffusivity in mm²/s", "per cent of the conductivity at 300 K", "their mean participation ratio at Γ", "per cent of the infrared intensity at Γ, by the Born charges of every cell"], "by_wavenumber_per_cm": {"0 to 50": [2.3, 0.708, 6.7, 0.22, 0.2], "50 to 100": [10.1, 0.408, 17.1, 0.28, 1.0], "100 to 150": [12.5, 0.348, 17.7, 0.32, 1.9], "150 to 200": [9.7, 0.334, 12.7, 0.38, 3.6], "200 to 250": [8.7, 0.285, 9.4, 0.38, 5.4], "250 to 300": [7.4, 0.222, 5.9, 0.35, 8.9], "300 to 350": [6.3, 0.214, 4.6, 0.3, 13.6], "350 to 400": [6.4, 0.252, 5.2, 0.28, 16.2], "400 to 450": [6.7, 0.259, 5.2, 0.28, 17.0], "450 to 500": [6.7, 0.263, 4.9, 0.28, 10.5], "500 to 550": [6.2, 0.239, 3.7, 0.25, 7.4], "550 to 600": [5.2, 0.241, 2.9, 0.25, 5.7], "600 to 650": [4.4, 0.235, 2.2, 0.21, 3.3], "650 to 700": [3.6, 0.179, 1.2, 0.16, 2.6], "700 to 750": [2.4, 0.113, 0.5, 0.11, 1.6], "750 to 800": [1.4, 0.061, 0.1, 0.07, 1.0], "800 to 850": [0.1, 0.012, 0.0, 0.03, 0.1], "850 to 900": [0.1, 0.014, 0.0, 0.02, 0.1]}}, "dielectric_response": {"method": "Perturbation theory in r²SCAN+rVV10 by our DFT code, on a shifted 2×2×2 mesh, with the ions' part from the harmonic modes at Γ. One soft mode can dominate that part in a cell, so these are medians over every cell.", "known_error": "These weren't themselves checked against measurements. In 356 oxide cells both constants were a median 2% above those of a method in VASP, whose static constant erred by about 25% against measured oxides. That one was 1.6 to 1.8 times too high for five of nine films with much La or Zr, and only 0.4 to 0.6 of the four highest measured constants, those of Nb₂O₅, SrTa₂O₆, LaLuO₃ and a bismuth borate.", "electronic_dielectric_constant": 4.16, "static_dielectric_constant": 16.9, "mean_born_charges_e": {"Hf": 4.83, "In": 3.26, "O": -2.3, "Zn": 2.15, "Zr": 4.95}}, "run_times": ["r²SCAN+rVV10 relaxation, perturbation theory with a field and Allen–Feldman sums in our DFT code, 6 runs (98 to 103 atoms): 532 to 797 s each on 16 vCPUs (AMD EPYC)."]}